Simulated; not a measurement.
{"formula": "C6H14CuN2O5", "space_group": "C2/c", "property": "Bader charges", "method": {"name": "r²SCAN+rVV10, with Bader's analysis of the density", "program": "our DFT code", "known_error": "In our tests on over 100 crystals, our DFT code's and VASP's mean charges of an element differed by 0.01 e in the median, and by about 0.3 e at most, in perchlorates, where our DFT code's match a calculation with all the electrons."}, "notes": ["Sites are numbered by element in the order of the structure's list, and are given only where an element's atoms differ by 0.05 e or more.", "A Bader charge is not an oxidation state: in a salt it's usually smaller, and in an alloy it also counts how the atoms share the space.", "Our own script averages the atoms' charges, and gives any maximum of the density on a bond between two like atoms of a non-metal or metalloid to those atoms.", "The remaining notes are on the crystal's structure and ground state.", "r²SCAN binds monovalent Cu in oxides too weakly against divalent Cu and the metal, by about 0.1 eV for each Cu atom in our test against measurement. So it makes Cu₂O unstable against CuO and Cu, though the real one is stable.", "Without a U, the gap in r²SCAN+rVV10 of a compound with moments on an open d shell can be several times too narrow.", "r²SCAN+rVV10 can choose the wrong magnetic order, or give one to a crystal that really has none."], "caution": "The crystal's structure or ground state is in some doubt; see the notes after the results.", "structure": {"cell": {"a": 11.906, "b": 9.45, "c": 8.599, "beta": 108.93}, "sites": [["N", "8f", 0.1485, 0.0908, 0.4935], ["H", "8f", 0.0685, 0.2119, 0.7702], ["H", "8f", 0.0697, 0.4502, 0.8869], ["H", "8f", 0.1179, 0.4053, 0.2932], ["H", "8f", 0.1154, 0.3917, 0.4983], ["H", "8f", 0.1348, 0.1358, 0.3807], ["H", "8f", 0.174, 0.1675, 0.5821], ["H", "8f", 0.2288, 0.0751, 0.9101], ["Cu", "4a", 0, 0, 0], ["C", "8f", 0.1329, 0.4626, 0.4087], ["C", "8f", 0.2155, 0.1305, 0.1398], ["C", "8f", 0.2412, 0.0194, 0.0261], ["O", "4e", 0, 0.851, 0.25], ["O", "8f", 0.1092, 0.1371, 0.1436], ["O", "8f", 0.2041, 0.2896, 0.7776]], "relaxed_in": "r²SCAN+rVV10", "starting_structure": "a measured one from the Crystallography Open Database"}, "values": {"mean_charges_e": {"N": -1.15, "H": 0.24, "Cu": 1.17, "C": 0.67, "O": -1.26}, "charges_of_unlike_sites_e": {"H1": 0.63, "H2": 0.03, "H3": 0.03, "H4": 0.03, "H5": 0.46, "H6": 0.45, "H7": 0.07, "C1": -0.02, "C2": 1.7, "C3": 0.33, "O1": -1.26, "O2": -1.22, "O3": -1.29}, "mean_basin_volumes_Å3": {"N": 12.3, "H": 4.8, "Cu": 10.2, "C": 7.2, "O": 16.3}}, "ground_state": {"method": "r²SCAN+rVV10", "program": "our DFT code", "energy_above_hull_meV_per_atom": 103, "magnetic_order": "antiferromagnetic", "kind_of_order_is_decided_in_this_method": false}, "notes_on_the_results": {"notes": ["The remaining notes are on the crystal's structure and ground state.", "The magnetic order is undecided, since the lowest states are too close to rank with confidence.", "The gap depends on the order: in r²SCAN+rVV10 and on the same k-points, another state, with a net moment of 1.0 μB per formula unit, has a gap that is 0.08 eV narrower."]}, "run_times": {"this_property": ["Our DFT code, r²SCAN+rVV10 single point with Bader charges (56 atoms, 100 k-points, spin-polarised): 1.7 min on 16 vCPUs (AMD EPYC)."]}}